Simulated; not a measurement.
{"formula": "YbAc2Mg", "space_group": "Fm-3m", "property": "optical response and colour of a metal", "method": {"name": "r²SCAN", "program": "dft", "known_error": "In our tests on 21 metals, its reflectance near 633 nm missed the measured one by 4 percentage points in the median, but by 19 to 28 in copper, TiN and AuAl₂, and in an earlier test by 38 in VN."}, "notes": ["The spectrum is that of independent particles, without local fields or spin–orbit coupling. The free electrons' damping isn't calculated, but taken as 0.1 eV. The transitions between bands are smeared by 0.1 eV, and their lifetimes, which would smooth peaks and dips, are left out.", "A reflectance is a flat surface's at normal incidence, and the colour is that of its mirror reflection in daylight. They and ε are means over polarisations. The film is free-standing and has that mean ε, and the sunlight is AM1.5G. The sphere is far smaller than the wavelength, and a value for a range is a mean over photon energy. The dip is the lowest clear local minimum from 390 to 750 nm, and its place is only rough.", "Correlation, which makes the electrons of a narrow f band heavier, is left out, so the real plasma energies are probably lower. r²SCAN misplaces the f levels of Yb, so the transitions from or to them are unreliable.", "The lowest plasmon is taken as the first energy at which ε₁ rises through zero with an ε₂ under 2, or under 5 if that zero is sharp. The strongest peak of energy loss can lie far higher.", "The remaining notes are on the crystal's structure and ground state.", "r²SCAN binds trivalent Yb too weakly, by about 0.6 eV for each Yb atom beyond its usual error, and divalent YbCl₂ by 0.4, in our tests against measurement. It also puts Yb's filled 4f levels too high, which narrows the gap of a compound of divalent Yb or closes it."], "caution": "The crystal's structure or ground state is in some doubt; see the notes after the results.", "values": {"unscreened_plasma_energy_of_free_electrons_eV": 3.2, "lowest_plasmon_eV": 7.21, "interband_onset_eV": null, "reflectance_percent": {"450 nm": 66, "550 nm": 58, "633 nm": 52, "650 nm": 52}, "permittivity_at_633_nm": {"ε1": 2.4, "ε2": 21}, "dip_in_reflectance": {"wavelength_nm": 650, "reflectance_percent": 52}, "interband_ε2": {"0.5 eV": 51, "0.75 eV": 44, "1 eV": 32, "1.25 eV": 32, "1.5 eV": 21, "2 eV": 21, "3 eV": 10, "5 eV": 2.4}, "colour_CIELAB": {"L*": 80, "a*": -1, "b*": -8, "C*": 8}, "sunlight_absorbed_by_an_opaque_piece_percent": 40, "daylight_through_a_10_nm_film_percent": 19, "absorption_of_a_small_sphere_in_water_um2_per_um3": {"400 to 700 nm": 13, "700 to 1350 nm": 5.6}, "mean_interband_ε2_from_800_to_2500_nm": 36}, "structure": {"cell": {"a": 8.416}, "sites": [["Yb", "4a", 0, 0, 0], ["Ac", "8c", 0.25, 0.25, 0.25], ["Mg", "4b", 0.5, 0.5, 0.5]], "relaxed_in": "r²SCAN", "starting_structure": "a calculated one from the Alexandria database"}, "ground_state": {"method": "r²SCAN", "program": "dft", "energy_above_hull_meV_per_atom": 0, "magnetic_order": "none"}, "notes_on_the_results": {"notes": ["The mean ε₁ first rises through zero at 0.43 eV, but with an ε₂ of 59 that is too damped to count as a plasmon. The lowest zero that is sharp, or has little loss, is the plasmon at 7.21 eV.", "Up to 8 eV, the mean ε₂ of the transitions between bands has a local peak of 53 at 0.6 eV. It is already over 1 at 0.3 eV, the lowest energy that is looked at, so no onset is given. A clear window, in which it stays under 1 just above the plasmon, is looked for only where the plasmon lies under 5 eV.", "The absorption of a small sphere of it in water has no strong, clear peak between 0.5 and 5 eV, but rises to 210 μm² per μm³ by 5 eV. The sphere's plasmon needs ε₁ near −3.5 and a small ε₂.", "The remaining notes are on the crystal's structure and ground state.", "By learned potentials' estimate, a mixture with YbAc₉ (structure by analogy, space group Amm2), which is not calculated here, lies about 6 meV per atom below the lowest calculated mixture of competing phases. That is too little for an estimate to count, so the energy above the hull may be too low. The estimate rests on a structure that a learned potential relaxed, and DFT didn't.", "Spin–orbit coupling takes the ground state's density of states at the Fermi level from 0.73 to 1.18 per eV per atom. So large a change may come from a sharp peak, and is then unreliable."]}, "run_times": {"this_property": ["r²SCAN single point with independent-particle optics (4 atoms, 432 k-points, 69 empty bands, k·p interpolation between the k-points): 2.6 min on 4 vCPUs (Intel Xeon)."]}}